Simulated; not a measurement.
{"formula": "HfNb2Ga4", "space_group": "I4/mmm", "property": "Bader charges", "method": {"name": "r²SCAN, with Bader's analysis of the density", "program": "our DFT code", "known_error": "In our tests on over 100 crystals, our DFT code's and VASP's mean charges of an element differed by 0.01 e in the median, and by about 0.3 e at most, in perchlorates, where our DFT code's match a calculation with all the electrons."}, "notes": ["A Bader charge is not an oxidation state: in a salt it's usually smaller, and in an alloy it also counts how the atoms share the space.", "Our own script averages the atoms' charges, and gives any maximum of the density on a bond between two like atoms of a non-metal or metalloid to those atoms.", "Electrons between the atoms, as in an electride, count as an atom's unless the density has a maximum there.", "The values leave out spin–orbit coupling."], "values": {"mean_charges_e": {"Hf": 1.46, "Nb": 0.65, "Ga": -0.69}, "mean_basin_volumes_Å3": {"Hf": 16.2, "Nb": 15.7, "Ga": 17.7}}, "structure": {"cell": {"a": 6.547, "c": 5.523}, "sites": [["Hf", "2a", 0, 0, 0], ["Nb", "4d", 0, 0.5, 0.25], ["Ga", "8h", 0.3039, 0.3039, 0]], "relaxed_in": "r²SCAN", "starting_structure": "a calculated one from the Alexandria database"}, "ground_state": {"method": "r²SCAN", "program": "our DFT code", "energy_above_hull_meV_per_atom": 21, "magnetic_order": "none"}, "run_times": {"this_property": ["Our DFT code, r²SCAN single point with Bader charges (7 atoms, 9×9×9 k-mesh): 23 s on 4 vCPUs (AMD EPYC)."]}}